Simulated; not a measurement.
{"material": "amorphous SiO₂/largely crystalline HfO₂ with an oxide layer of 75% Ge and 25% Zr", "family": "dipole layers between amorphous silica and largely crystalline hafnia", "design": {"dopant": "Zr", "codopant": "Ge", "share": 75}, "added_cations_1e14_per_cm2": {"Ge": 5.44, "Zr": 1.81}, "method": "Learned potentials made this structure. NEP89 quenched the two films, and PET-MAD relaxed them, and then, with every mass set to 25 u, melted the middle of the stack at 5000 K, held it at 3200 K for 4.5 ps, cooled it to 1400 K in 9 ps and then to 100 K, and relaxed it. r²SCAN at 500 eV (PAW, Γ point, dipole correction) then relaxed it for up to 12 steps, towards 0.12 eV/Å. Atoms tagged 0 stayed where the potentials put them, and those tagged 2 moved as one body. The undoped stacks' and crystalline oxides' values were calculated beforehand in the DFT code, with the same PAW files. A threshold shift is the vacuum step of a blank, which is the same stack with a layer of HfO₂, less this stack's.", "check_against_measurements": "This method missed its check: for six elements, differences between mean shifts were 0.32 V off, where 0.25 was allowed and predicting no change gives 0.44. That supports a large change's direction, and not its size. The other quantities are unchecked. No measured shift was compared for Ge. No measured shift was compared for Zr.", "limits": "There is no silicon channel, gate metal or fixed charge, and the layer was put at the interface by hand. The potentials have no explicit long-range electrostatics. PET-MAD's energies favour large dipoles more than r²SCAN's do, so it probably exaggerates differences between layers. The slab's free faces can set its gap. The melt's height is fixed by an assumed volume for each oxide, which the added thickness mostly repeats.", "note": "This is one small glass. Its step scatters from glass to glass by 0.6 to 1.2 V, depending on the layer, so only the mean of many is a prediction. A state's shares are as the DFT code divides it among the atoms, and another division would give other shares.", "zero_of_the_shifts": "The blank only adds HfO₂ to HfO₂, which should shift nothing, yet its vacuum step lies 0.26 ± 0.05 V from that of the stack with no layer, for an unknown cause. So the zero of these shifts is unsure by about that much, and those from the blank were mostly more negative than the measured ones. This layer's mean shift is negative from the blank and positive from the stack with no layer, so the calculation doesn't show which way it moves a threshold.", "threshold_shift_of_all_cells_V": {"mean": -0.076, "standard_error": 0.07, "cells": 124, "mean_from_the_stack_with_no_layer": 0.179}, "r2SCAN": {"vacuum_step_hafnia_less_silica_eV": -1.34, "slab_gap_eV": 3.696, "highest_filled_state_shares": {"O": 0.95, "Si": 0.05, "Hf": 0.0, "Ge": 0.0, "Zr": 0.0}, "lowest_empty_state_shares": {"O": 0.46, "Si": 0.0, "Hf": 0.53, "Ge": 0.0, "Zr": 0.0}, "threshold_shift_V": 0.341, "largest_force_left_eV_per_angstrom": 0.091, "dopants": {"Ge": {"effective_coordination_number": 4.28, "oxygen_bond_angstrom": 1.779, "share_of_its_oxygens_on_Si": 0.2, "share_of_its_oxygens_on_Hf": 0.6}, "Zr": {"effective_coordination_number": 4.2, "oxygen_bond_angstrom": 2.018, "share_of_its_oxygens_on_Si": 0.33, "share_of_its_oxygens_on_Hf": 0.67}}, "Si_O_Si_bridges": 43, "oxygens_on_one_Si": 10, "O_O_bonds": 0}, "structure_from_the_learned_potentials": {"cell_angstrom": [10.5, 10.5, 29.0], "elements": "O O Si Si Si Si O Si O O O Si O O O O O O O O Si Si Si Si O O O O O O O Si O O O O O O Si O Si O O O Si Si Si Si O O Si Si Si O O O Si O O O O O O Si Si Si O O O O O O Hf O O O Hf O Hf O O Hf Hf O Hf O O O O Hf O Hf Hf O O O O O O O O O O O O O O O O Hf O O Hf Hf O Hf O O O O Hf Hf Hf O Hf Hf Hf Hf O O O O O O Hf O O O O Hf Hf O O Hf O Ge O Ge Ge Ge O Zr Ge O O O O Ge O O O O O O O Zr O O", "tags": "010000111110011101010010010000100010011011011011111011111011000100110000112111222221222122211122112221212111111212222112121212211211222112112121111111111111111111111111", "positions_angstrom": [[1.488, 1.186, 6.883], [4.605, 0.314, 10.686], [5.208, 3.607, 6.227], [2.001, 6.512, 8.448], [0.108, 1.765, 7.578], [2.524, 10.424, 6.657], [8.382, 5.006, 14.078], [1.013, 2.657, 14.607], [3.555, 1.82, 12.654], [9.485, 4.321, 17.731], [8.313, 3.133, 12.153], [10.142, 4.735, 7.878], [2.964, 9.984, 8.176], [9.14, 7.323, 9.528], [4.495, 8.718, 9.471], [9.921, 0.626, 12.425], [0.076, 7.246, 5.084], [0.492, 8.72, 11.472], [6.92, 10.474, 6.096], [9.189, 8.716, 13.362], [5.449, 0.636, 6.43], [6.545, 5.991, 6.369], [2.708, 3.228, 12.271], [3.738, 6.014, 6.092], [5.057, 3.62, 7.844], [5.931, 3.767, 10.22], [7.717, 6.801, 5.613], [5.443, 2.107, 5.75], [2.614, 6.814, 5.26], [1.752, 9.341, 5.726], [2.151, 7.139, 9.935], [5.653, 4.68, 8.907], [9.348, 0.839, 7.068], [1.266, 7.563, 7.452], [6.794, 7.877, 10.236], [9.539, 5.99, 7.057], [3.376, 6.123, 7.677], [4.862, 7.576, 12.032], [9.323, 5.909, 10.329], [9.103, 8.836, 6.199], [5.216, 7.718, 10.434], [0.434, 1.707, 9.164], [10.342, 3.314, 7.097], [1.826, 3.021, 10.939], [7.836, 4.626, 12.631], [9.23, 7.217, 6.013], [3.416, 0.4, 11.751], [9.716, 9.55, 12.046], [5.024, 5.907, 10.128], [9.241, 4.677, 9.247], [1.865, 1.721, 9.946], [4.172, 0.146, 9.055], [5.234, 4.715, 11.383], [8.188, 5.651, 11.429], [0.197, 6.055, 11.186], [2.176, 7.159, 12.625], [1.247, 7.288, 11.299], [7.96, 9.428, 8.293], [3.249, 1.681, 9.134], [8.63, 9.569, 10.851], [6.523, 4.466, 5.801], [3.907, 4.44, 5.664], [3.986, 0.092, 5.91], [8.114, 8.591, 9.674], [1.427, 7.761, 5.835], [8.323, 10.082, 6.866], [6.196, 4.785, 12.649], [3.777, 4.392, 11.936], [5.176, 6.732, 5.902], [1.083, 5.178, 8.488], [6.45, 5.825, 8.02], [5.37, 0.556, 8.049], [7.777, 0.865, 18.634], [7.036, 2.824, 19.215], [7.537, 4.268, 22.094], [1.156, 2.755, 19.042], [5.242, 2.724, 20.213], [9.306, 4.936, 20.228], [7.538, 8.049, 23.473], [0.543, 6.803, 21.892], [4.038, 4.274, 22.104], [5.788, 5.385, 22.377], [4.036, 8.052, 23.479], [9.404, 8.202, 20.465], [5.788, 0.141, 22.386], [0.538, 4.273, 22.103], [9.288, 1.504, 23.866], [7.421, 6.72, 18.957], [2.287, 1.508, 23.873], [4.037, 2.804, 23.497], [5.788, 1.506, 23.863], [0.583, 4.675, 19.232], [7.509, 8.286, 20.152], [1.555, 1.168, 14.426], [2.288, 9.201, 23.91], [2.288, 3.953, 23.916], [0.308, 6.518, 18.52], [4.009, 2.699, 18.85], [9.284, 3.949, 23.915], [0.541, 9.527, 22.093], [4.03, 1.555, 21.91], [5.575, 4.937, 20.194], [2.286, 6.758, 23.857], [0.553, 9.397, 18.481], [7.536, 1.551, 21.908], [4.809, 6.908, 17.866], [9.507, 1.235, 17.926], [3.796, 2.206, 15.942], [4.21, 9.534, 17.807], [6.941, 7.55, 17.042], [5.362, 0.077, 14.652], [4.026, 6.803, 21.893], [9.163, 5.215, 15.879], [0.54, 8.051, 23.478], [5.79, 9.196, 23.905], [2.288, 0.146, 22.391], [7.538, 9.523, 22.087], [3.283, 6.677, 15.338], [5.406, 8.173, 20.222], [4.036, 9.528, 22.093], [3.493, 0.711, 14.763], [0.538, 2.804, 23.498], [4.14, 6.512, 19.743], [9.289, 6.754, 23.845], [0.434, 0.854, 19.3], [9.288, 5.384, 22.377], [2.287, 5.391, 22.382], [4.054, 9.731, 19.719], [5.675, 0.563, 20.186], [5.791, 3.95, 23.916], [2.338, 4.91, 17.626], [2.319, 0.19, 20.259], [5.786, 6.756, 23.844], [0.54, 1.556, 21.911], [7.538, 2.802, 23.494], [2.287, 5.469, 20.25], [9.178, 0.372, 20.257], [9.286, 9.194, 23.903], [6.835, 1.237, 16.905], [7.813, 4.724, 18.821], [9.289, 0.14, 22.386], [2.824, 8.075, 19.886], [7.536, 6.797, 21.889], [2.55, 2.699, 17.384], [7.645, 1.196, 14.026], [4.006, 8.115, 16.706], [0.263, 9.316, 15.622], [9.243, 8.725, 15.098], [6.861, 0.45, 15.385], [1.46, 9.53, 16.888], [9.912, 2.768, 14.342], [0.724, 7.836, 19.839], [1.946, 6.138, 16.427], [8.713, 7.246, 15.922], [0.48, 5.979, 15.562], [1.986, 0.455, 10.994], [2.952, 9.364, 15.563], [8.962, 1.88, 13.183], [7.782, 9.458, 15.74], [7.335, 5.441, 16.883], [5.48, 8.017, 15.693], [3.394, 9.814, 12.951], [1.157, 3.277, 16.061], [1.825, 0.712, 17.404], [1.81, 3.627, 13.528], [3.673, 7.883, 13.597], [7.373, 9.251, 18.374], [2.202, 7.786, 17.268]]}, "structure_after_r2SCAN": {"cell_angstrom": [10.5, 10.5, 29.0], "elements": "O O Si Si Si Si O Si O O O Si O O O O O O O O Si Si Si Si O O O O O O O Si O O O O O O Si O Si O O O Si Si Si Si O O Si Si Si O O O Si O O O O O O Si Si Si O O O O O O Hf O O O Hf O Hf O O Hf Hf O Hf O O O O Hf O Hf Hf O O O O O O O O O O O O O O O O Hf O O Hf Hf O Hf O O O O Hf Hf Hf O Hf Hf Hf Hf O O O O O O Hf O O O O Hf Hf O O Hf O Ge O Ge Ge Ge O Zr Ge O O O O Ge O O O O O O O Zr O O", "tags": "010000111110011101010010010000100010011011011011111011111011000100110000112111222221222122211122112221212111111212222112121212211211222112112121111111111111111111111111", "positions_angstrom": [[1.488, 1.186, 6.883], [4.622, 0.361, 10.669], [5.208, 3.607, 6.227], [2.001, 6.512, 8.448], [0.108, 1.765, 7.578], [2.524, 10.424, 6.657], [8.417, 5.03, 14.008], [0.993, 2.687, 14.535], [3.568, 1.889, 12.612], [9.541, 4.387, 17.64], [8.301, 3.173, 12.073], [10.142, 4.735, 7.878], [2.964, 9.984, 8.176], [9.162, 7.338, 9.499], [4.51, 8.764, 9.469], [9.956, 0.674, 12.317], [0.076, 7.246, 5.084], [0.524, 8.769, 11.376], [6.92, 10.474, 6.096], [9.254, 8.75, 13.284], [5.449, 0.636, 6.43], [6.545, 5.991, 6.369], [2.702, 3.287, 12.228], [3.738, 6.014, 6.092], [5.057, 3.62, 7.844], [5.914, 3.787, 10.232], [7.717, 6.801, 5.613], [5.443, 2.107, 5.75], [2.614, 6.814, 5.26], [1.752, 9.341, 5.726], [2.174, 7.139, 9.926], [5.653, 4.68, 8.907], [9.348, 0.839, 7.068], [1.266, 7.563, 7.452], [6.806, 7.868, 10.194], [9.539, 5.99, 7.057], [3.376, 6.123, 7.677], [4.895, 7.591, 12.002], [9.34, 5.935, 10.314], [9.103, 8.836, 6.199], [5.23, 7.74, 10.408], [0.432, 1.718, 9.161], [10.342, 3.314, 7.097], [1.842, 3.07, 10.888], [7.838, 4.657, 12.576], [9.23, 7.217, 6.013], [3.433, 0.457, 11.724], [9.756, 9.591, 11.97], [5.03, 5.932, 10.107], [9.251, 4.69, 9.251], [1.874, 1.754, 9.918], [4.172, 0.146, 9.055], [5.23, 4.767, 11.376], [8.179, 5.698, 11.391], [0.202, 6.094, 11.188], [2.195, 7.23, 12.599], [1.263, 7.324, 11.279], [7.96, 9.428, 8.293], [3.251, 1.695, 9.102], [8.624, 9.584, 10.824], [6.523, 4.466, 5.801], [3.907, 4.44, 5.664], [3.986, 0.092, 5.91], [8.126, 8.591, 9.658], [1.427, 7.761, 5.835], [8.323, 10.082, 6.866], [6.201, 4.833, 12.634], [3.77, 4.457, 11.921], [5.176, 6.732, 5.902], [1.083, 5.178, 8.488], [6.45, 5.825, 8.02], [5.37, 0.556, 8.049], [7.842, 0.945, 18.483], [7.088, 2.882, 19.066], [7.613, 4.343, 21.939], [1.209, 2.828, 18.915], [5.3, 2.793, 20.074], [9.356, 5.008, 20.102], [7.614, 8.124, 23.318], [0.619, 6.877, 21.736], [4.114, 4.349, 21.948], [5.864, 5.46, 22.222], [4.112, 8.127, 23.324], [9.474, 8.307, 20.35], [5.864, 0.215, 22.231], [0.614, 4.348, 21.948], [9.364, 1.578, 23.711], [7.486, 6.791, 18.82], [2.363, 1.583, 23.718], [4.114, 2.879, 23.342], [5.864, 1.58, 23.708], [0.629, 4.743, 19.13], [7.578, 8.356, 20.0], [1.565, 1.21, 14.347], [2.364, 9.275, 23.755], [2.364, 4.027, 23.761], [0.382, 6.588, 18.416], [4.059, 2.783, 18.726], [9.36, 4.023, 23.76], [0.617, 9.602, 21.938], [4.106, 1.63, 21.755], [5.657, 5.015, 20.042], [2.362, 6.833, 23.702], [0.616, 9.47, 18.336], [7.612, 1.625, 21.753], [4.876, 6.962, 17.732], [9.573, 1.307, 17.765], [3.822, 2.342, 15.79], [4.296, 9.599, 17.667], [6.974, 7.584, 16.909], [5.364, 0.114, 14.575], [4.102, 6.878, 21.738], [9.227, 5.24, 15.787], [0.616, 8.125, 23.323], [5.866, 9.271, 23.75], [2.364, 0.221, 22.236], [7.614, 9.598, 21.932], [3.33, 6.683, 15.217], [5.471, 8.254, 20.069], [4.112, 9.602, 21.938], [3.51, 0.788, 14.692], [0.614, 2.878, 23.343], [4.198, 6.582, 19.606], [9.365, 6.828, 23.69], [0.492, 0.933, 19.148], [9.364, 5.459, 22.222], [2.363, 5.465, 22.227], [4.125, 9.804, 19.58], [5.74, 0.637, 20.037], [5.867, 4.025, 23.761], [2.4, 4.964, 17.487], [2.385, 0.257, 20.109], [5.862, 6.831, 23.689], [0.616, 1.63, 21.756], [7.614, 2.876, 23.339], [2.368, 5.53, 20.106], [9.242, 0.462, 20.104], [9.362, 9.268, 23.748], [6.898, 1.31, 16.753], [7.848, 4.789, 18.702], [9.365, 0.215, 22.231], [2.897, 8.149, 19.742], [7.612, 6.872, 21.734], [2.598, 2.79, 17.252], [7.646, 1.173, 13.863], [4.063, 8.175, 16.599], [0.289, 9.394, 15.524], [9.288, 8.756, 15.012], [6.885, 0.473, 15.258], [1.52, 9.588, 16.757], [9.895, 2.775, 14.26], [0.786, 7.932, 19.709], [1.993, 6.195, 16.301], [8.772, 7.278, 15.838], [0.523, 6.045, 15.448], [2.001, 0.503, 10.978], [2.98, 9.407, 15.464], [8.968, 1.906, 13.07], [7.798, 9.472, 15.61], [7.378, 5.478, 16.771], [5.506, 8.053, 15.547], [3.416, 9.873, 12.91], [1.123, 3.322, 15.984], [1.91, 0.778, 17.255], [1.782, 3.672, 13.469], [3.717, 7.94, 13.563], [7.441, 9.326, 18.235], [2.266, 7.83, 17.144]]}, "run_times": ["melt and quench of 2 cells with the learned potential PET-MAD, 64 runs (168 atoms): 2,061 to 5,232 s each on 4 vCPUs (AMD EPYC, Intel Xeon).", "r²SCAN relaxation, 128 runs (168 atoms): 105 to 713 s each on 16 vCPUs (AMD EPYC, Intel Xeon).", "HSE06 single point, 3 runs (168 atoms): 410 to 518 s each on 16 vCPUs (AMD EPYC)."]}